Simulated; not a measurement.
{"formula": "TlSrFeCl5", "space_group": "C2/c", "property": "magnetic ordering temperature, exchange couplings and magnons", "method": {"name": "r²SCAN+U+rVV10 (U = 2.5 eV on Fe) fit to collinear orders' energies, with a classical Monte Carlo", "program": "The DFT code and UppASD 6.0.2", "known_error": "On oxides and fluorides with a U it was mostly too low, and came within a quarter of the measured ordering temperature for 7 of 9 in our first test but only 1 of 11 in a second, where it gave 0.1 to 2 times the measured one, and it was far too high for a ferromagnetic iodide."}, "notes": ["These values belong to the calculated collinear order, which may well not be the real one, and another order would have others.", "The couplings are from the energies of collinear orders, with the relaxed crystal held. 15 runs were made, in cells of up to 32 atoms. The k-meshes have 12 to 27 points.", "The model leaves out anisotropy, which can hold a collinear order against a small gain.", "The Curie–Weiss temperature is much rougher than an ordering temperature, and can have the wrong sign where couplings compete.", "A coupling's neighbours are the number of such pairs that an atom of its first site has, on average.", "With the same couplings, quantum spins S would have mean-field and Curie–Weiss temperatures (S + 1)/S times as large as these classical ones.", "With a U the couplings and magnons may still be too strong. Classical spins order too low, which can hide that in the temperature.", "The values leave out spin–orbit coupling.", "The remaining notes are on the crystal's structure and ground state.", "In our tests on five chlorides and bromides, the gap in r²SCAN with a U was up to 1.5 eV too narrow.", "r²SCAN+U+rVV10 can choose the wrong magnetic order, or give one to a crystal that really has none."], "caution": "Some of these results are doubtful; see the notes after them.", "values": {"curie_temperature_K": null, "mean_field_temperature_K": null, "curie_weiss_temperature_K": -0.94, "model_keeps_the_order": false, "magnon_bandwidth_meV": null, "mean_spins_with_what_they_induce_μB": {"Fe": 4.0}, "chief_couplings": [{"pair": "Fe–Fe", "distance_Å": 6.58, "neighbours": 2, "J_meV": -0.01}, {"pair": "Fe–Fe", "distance_Å": 7.55, "neighbours": 4, "J_meV": -0.01}, {"pair": "Fe–Fe", "distance_Å": 7.89, "neighbours": 2, "J_meV": -0.02}, {"pair": "Fe–Fe", "distance_Å": 8.82, "neighbours": 2, "J_meV": -0.05}, {"pair": "Fe–Fe", "distance_Å": 9.25, "neighbours": 2, "J_meV": -0.02}]}, "structure": {"cell": {"a": 8.825, "b": 12.257, "c": 9.783, "beta": 111.66}, "sites": [["Tl", "4e", 0, 0.3513, 0.25], ["Sr", "4a", 0, 0, 0], ["Fe", "4e", 0, 0.6796, 0.25], ["Cl", "4e", 0, 0.1065, 0.25], ["Cl", "8f", 0.1266, 0.2102, 0.6301], ["Cl", "8f", 0.1667, 0.4271, 0.9454]], "relaxed_in": "r²SCAN+U+rVV10 (U = 2.5 eV on Fe)", "starting_structure": "a calculated one from the Alexandria database"}, "ground_state": {"method": "r²SCAN+U+rVV10", "program": "dft", "energy_above_hull_meV_per_atom": 101, "magnetic_order": "ferromagnetic", "kind_of_order_is_decided_in_this_method": false}, "notes_on_the_results": {"notes": ["They are fitted to E = −Σ J e·e over pairs of unit vectors, so a positive J favours parallel spins. There are 6 couplings, out to 9.3 Å, which take in those of longer bonds. Of the couplings, 1 is too small to tell from none, and taken as none. The fit misses the energies by 0.00 meV per spin, where those energies span 0.19 meV per spin. One of the orders lies 0.19 meV per spin below the calculated order.", "All of one atom's couplings add up to: Fe −0.24 meV.", "Cooled in UppASD, the model ends in a spiral with a period of about 11 Å, 0.21 meV per spin below this order. In that state the Fe–Fe pairs at 8.82 Å that are parallel in this order have a mean cosine of −1.00, and the Fe–Fe pairs at 9.25 Å that are parallel in this order have a mean cosine of −0.87.", "In a classical Monte Carlo (UppASD) the cooled state orders at 0.41 K, against 0.67 K in mean field. Since that state isn't the collinear order that was calculated, neither of its temperatures is given as a value. The order's stiffness depends on distant couplings, which stand in for all longer ones, so the Monte Carlo's figure is rough.", "The remaining notes are on the crystal's structure and ground state.", "The magnetic order is undecided, since the lowest states are too close to rank with confidence.", "The gap depends on the order: in r²SCAN+U+rVV10 and on the same k-points, another state, with opposed spins and no net moment, has a gap that is 0.08 eV wider."]}, "run_times": {"this_property": ["r²SCAN+U+rVV10 single point, 15 runs (spin-polarised): from 12 s (16 atoms, 3×3×3 k-mesh) to 42 s (32 atoms, 12 k-points) on 16 vCPUs (Intel Xeon), summing to 6.2 min.", "UppASD, classical Heisenberg Monte Carlo temperature scan with the model's ground state (2 spins and 12 couplings per cell, supercells of some thousands of spins): 26 s on 16 vCPUs (AMD EPYC).", "Together these used 1.8 vCPU-hours."]}}